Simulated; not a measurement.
{"material": "amorphous Sb₃₈Se₆₂", "family": "infrared chalcogenide glasses", "design": {"base": "Se", "second": "Sb", "second_percent": 38, "third": null, "third_percent": 0, "fourth": null, "fourth_percent": 0}, "nominal_atomic_percent": {"Sb": 38.0, "Se": 62.0}, "method": "One cell of this glass. A learned potential (a NEP) made a melt of about 100 atoms at 1400 K. The DFT code then cooled it on r²SCAN+rVV10's own forces, from 1200 to 300 K at 14 K/ps under 0.3 GPa, at Γ, with large-core PAW datasets, a cutoff of 300 eV, a smearing of 0.15 eV, steps of 10 fs and a loose convergence of the electrons. It then relaxed the atoms and the volume at 0 K, with its usual datasets. One cell's values scatter about the glass's. The load was chosen to bring six trial glasses near their measured densities when a learned potential cooled them. So fast a quench leaves more disorder than a real glass has, and the composition may really crystallise or unmix. The DFT code calculated the cells in r²SCAN+rVV10 at Γ, without spin. A cell counts as relaxed if no force is over 0.15 eV/Å. A learned potential proposes how the ions follow a strain or a field, and directions in which it slides are pinned. That can leave one cell's modulus a fifth too high. The moduli are Voigt's averages, an upper bound. Neighbours are counted within 0.4 Å of the sum of their covalent radii but not across four-membered rings, and their means are over the atoms. The mean bond length averages each kind of bond's median. The formation energy is from the elements' crystals, in the same build and at the same cutoff but on their own k-meshes, with no correction. The electrons' responses are plain r²SCAN's. ε∞ and the Born charges are by perturbation theory, on a shifted 2×2×2 mesh. The spectrum is the DFT code's, of independent electrons on a 2×2×2 mesh, with the empty bands raised by HSE06's shift. Tauc's line is fitted where α is 100,000 to 400,000 per cm. The index is at 1550 nm, from that spectrum alone. The index leaves out the defects' absorption, below the Tauc gap or under 0.25 eV in r²SCAN. From that cut up to the foot of the range of Tauc's fit, or to 0.2 eV above the cut if that is higher, ε₂ is capped by a curve of Tauc's form, (1 − cut/E)², which is scaled to meet the spectrum there, so that ε₂ falls to zero with no step. That shape is a choice. The cut, and the share of ε₂ that the cap keeps, are the whole glass's. A nearly gapless cell's index can be a fifth from the others'. In plain r²SCAN this cell's gap is 1.14 eV at Γ, but 0.96 eV on the spectrum's mesh, so a gap at Γ overstates its band gap.", "check_against_measurements": "None of these values has been checked against measurements.", "atoms_in_the_cell": {"Sb": 38, "Se": 62}, "density_g_per_cm3": 5.133, "youngs_modulus_gpa": null, "mean_coordination": 2.52, "mean_bond_length_angstrom": 2.621, "formation_energy_ev_per_atom": -0.168, "static_dielectric_constant": 23.44, "refractive_index": 3.188, "tauc_gap_ev": 1.325, "bulk_modulus_gpa": null, "shear_modulus_gpa": null, "electronic_dielectric_constant": 10.207, "hse06_gap_between_levels_at_gamma_ev": 1.507, "failures": [], "structure_relaxed_by_dft": {"cubic_cell_side_angstrom": 14.55, "positions_angstrom": {"Sb": [[3.267, 8.542, 11.292], [4.425, 4.678, 13.746], [5.461, 12.926, 8.991], [0.166, 1.721, 0.166], [12.201, 1.789, 11.421], [13.767, 2.86, 4.421], [7.351, 10.133, 11.742], [1.594, 11.324, 13.236], [9.023, 0.996, 5.242], [9.098, 13.508, 10.817], [3.274, 2.359, 9.939], [11.195, 8.62, 12.144], [3.478, 8.566, 7.319], [13.063, 13.879, 3.133], [13.384, 11.362, 10.394], [3.159, 9.121, 1.029], [7.996, 7.991, 5.532], [14.334, 10.53, 6.355], [11.344, 6.088, 4.271], [2.818, 1.899, 5.372], [11.591, 5.149, 9.005], [6.023, 12.474, 2.733], [9.592, 13.54, 1.582], [10.836, 2.75, 0.862], [7.853, 3.651, 12.828], [13.04, 11.276, 0.261], [0.371, 6.677, 5.917], [1.15, 5.112, 11.429], [8.216, 7.315, 1.758], [5.388, 5.764, 9.225], [12.221, 13.773, 6.915], [3.973, 6.249, 3.196], [8.152, 3.086, 8.539], [1.478, 13.92, 8.295], [5.499, 13.222, 13.671], [5.557, 3.055, 5.332], [3.048, 11.649, 5.536], [10.86, 10.014, 3.355]], "Se": [[1.325, 11.25, 8.462], [0.056, 5.283, 13.797], [11.745, 2.558, 8.998], [4.603, 6.287, 6.778], [5.168, 10.398, 6.401], [5.621, 2.366, 13.33], [7.515, 12.65, 7.313], [6.084, 0.056, 1.249], [1.604, 3.938, 4.207], [10.49, 7.942, 6.049], [1.96, 6.937, 1.748], [6.492, 5.822, 12.601], [0.127, 8.923, 12.298], [3.332, 14.378, 10.412], [2.234, 8.673, 5.034], [13.84, 6.097, 9.932], [0.917, 2.583, 11.19], [3.475, 12.556, 3.182], [8.205, 9.627, 3.376], [5.169, 8.482, 2.537], [8.983, 14.438, 7.746], [8.739, 8.451, 13.021], [12.701, 13.811, 9.491], [12.652, 4.068, 2.341], [0.723, 0.661, 2.441], [11.861, 4.167, 12.532], [8.234, 12.375, 13.038], [10.527, 10.745, 0.858], [10.432, 8.57, 9.689], [9.07, 1.6, 2.311], [9.826, 1.024, 12.233], [10.831, 7.455, 1.925], [5.524, 8.335, 9.874], [6.73, 0.082, 10.482], [12.0, 14.25, 0.712], [5.231, 4.546, 1.659], [13.941, 8.766, 14.546], [1.853, 2.599, 7.725], [12.959, 4.635, 6.229], [13.874, 11.42, 2.81], [7.927, 5.748, 8.718], [11.877, 11.228, 6.992], [6.448, 0.657, 4.845], [8.867, 10.335, 9.565], [8.957, 3.47, 6.117], [3.558, 11.112, 11.5], [4.433, 8.003, 13.538], [8.966, 4.647, 0.499], [10.135, 12.717, 3.979], [11.411, 11.242, 12.184], [1.437, 3.957, 0.563], [13.549, 7.43, 3.841], [10.204, 5.21, 11.253], [5.614, 2.699, 7.916], [2.299, 0.789, 13.501], [0.224, 13.021, 11.864], [3.81, 13.904, 6.936], [5.783, 11.027, 0.542], [2.787, 13.37, 0.114], [7.73, 5.951, 3.924], [0.081, 13.85, 5.832], [13.868, 8.344, 7.661]]}}, "notes_on_the_results": {"why_null": "Values of youngs_modulus_gpa, bulk_modulus_gpa and shear_modulus_gpa that aren't known to be sound are left out."}, "run_times": ["melt and quench on a learned NEP in LAMMPS, and an anneal on PET-MAD-S 1.6, of which only 4 hot melts are used here, 6 runs (100 atoms): 901 to 1,328 s each on 4 vCPUs (AMD EPYC).", "r²SCAN+rVV10 dynamics in the DFT code, for one of a quench's four stages, 16 runs (100 atoms): 171 to 293 s each on one H100.", "r²SCAN+rVV10 relaxation, 4 runs (100 atoms): 177 to 390 s each on 8 vCPUs (Intel Xeon).", "r²SCAN optical spectrum and HSE06 levels in the DFT code, 4 runs (100 atoms): 131 to 472 s each on 16 vCPUs (AMD EPYC, Intel Xeon).", "r²SCAN+rVV10 elastic constants in the DFT code, with the ions' moves proposed by the learned potential PET-MAD-S 1.6, 4 runs (100 atoms): 304 to 422 s each on 16 vCPUs (Intel Xeon).", "r²SCAN response to a field in the DFT code, 4 runs (100 atoms): 21 to 23 s each on one H100.", "r²SCAN+rVV10 force constants in the DFT code, along moves proposed by the learned potential PET-MAD-S 1.6, 4 runs (100 atoms): 182 to 361 s each on 16 vCPUs (AMD EPYC, Intel Xeon)."]}